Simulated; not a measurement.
{"formula": "VNi6Rh2", "space_group": "C2/m", "property": "magnetic ground state among collinear orders", "method": {"name": "r²SCAN", "program": "dft", "known_error": "On metals of V to Ni other than oxides and halides in our tests, it told rightly whether a magnet has a net moment or is an antiferromagnet in 82 of 96, made strong magnets' net moments 14% too large on average, and gave moments to 13 of 22 that have no magnetic order. Its competing phases and elements may have used any of our builds. Put on one zero, their energies agreed within 0.13 meV per atom in nine of ten, but about one magnetic run in fifty ended in another state."}, "notes": ["The moments are spins alone, and a site's is that within a sphere whose radius is about 0.4 of its atom's shortest bond.", "A label such as Ni1 counts that element's sites, in the structure's order.", "Moments that are too large can reverse the polarisation's sign, as they do in iron.", "In our tests r²SCAN made most magnetic metals' net moments too large, a few by over half. A weak moment can be several times too large, and even a large one may not be real."], "caution": "Some of these results are doubtful; see the notes after them.", "structure": {"cell": {"a": 10.917, "b": 3.53, "c": 5.695, "beta": 108.83}, "sites": [["V", "2a", 0, 0, 0], ["Ni", "4i", 0.1169, 0, 0.6769], ["Ni", "4i", 0.2254, 0, 0.3322], ["Ni", "4i", 0.3293, 0, 0.9989], ["Rh", "4i", 0.4452, 0, 0.6758]], "relaxed_in": "r²SCAN", "starting_structure": "a calculated one from the Alexandria database"}, "values": {"magnetic_order": "ferrimagnetic", "kind_of_order_is_decided_in_this_method": true, "net_moment_μB_per_formula_unit": 3.78, "magnetisation_T": 0.42, "site_moments_μB": {"V": -0.56, "Ni1": 0.69, "Ni2": 0.66, "Ni3": 0.69, "Rh": 0.36}, "spin_polarisation_at_fermi_level_percent": -48, "list_of_orders": [{"order": "the ground state's order (spins opposed in none of the Ni1–Ni3 pairs at 2.45 Å, none of the Ni3–Ni3 pairs at 2.47 Å, all of the Rh–V pairs at 2.48 Å and none of the Ni2–Ni2 pairs at 2.53 Å)", "energy_meV_per_magnetic_atom": 0}, {"order": "spins opposed in none of the Ni1–Ni3 pairs at 2.45 Å, none of the Ni3–Ni3 pairs at 2.47 Å and all of the Ni2–Ni2 pairs at 2.53 Å (0.2 μB on V, 0.3 to 0.7 μB on Ni and 0.1 μB on Rh)", "energy_meV_per_magnetic_atom": 22}, {"order": "spins opposed in all of the Ni1–Ni3 pairs at 2.45 Å, all of the Ni3–Ni3 pairs at 2.47 Å, all of the Rh–V pairs at 2.48 Å and all of the Ni2–Ni2 pairs at 2.53 Å (0.2 μB on V, 0.2 to 0.5 μB on Ni and 0.2 μB on Rh)", "energy_meV_per_magnetic_atom": 25}]}, "ground_state": {"method": "r²SCAN", "program": "dft", "energy_above_hull_meV_per_atom": 39}, "notes_on_the_results": {"notes": ["By their coarse meshes of k-points, the list's energies can be several meV off.", "The polarisation is averaged over about 0.1 eV, and is negative since it favours the minority spin.", "Spins are parallel out to 2.45 Å, and opposed in all of the Rh–V pairs at 2.48 Å and in none of the Ni2–Ni3 pairs at 2.51 Å.", "This is the lowest state found from 65 collinear starts. The list's distances and energies, per V or Ni or Rh atom, are from rougher runs with fewer k-points, on the structure relaxed from parallel spins. Some spins of a parallel start turned over by themselves, so there is no relaxed parallel state to compare with. The list leaves out further states, from +32 up."]}}